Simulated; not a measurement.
{"material": "amorphous ZrO₂ on 4H-SiC", "family": "amorphous insulators on GaN and silicon carbide", "design": {"channel": "4H-SiC", "host": "Zr", "guest": null, "share": 0.1, "nitrogen": 0}, "what": "one periodic stack of amorphous ZrO₂ and 4H-SiC(0001), with two interfaces", "formula": "Zr31C120H24O74Si120", "method": "Quenched from the melt with the learned potential PET-MAD, and partly relaxed in r²SCAN with the channel's inner planes held. The barriers use this stack's line-up, HSE06 edges for the channel, and dielectric-dependent PBE0 edges for the vibrating glass. The channel is two mirrored halves, whose backs are capped with hydrogen and face each other across a gap.", "check_against_measurements": {"summary": "Barriers for holes were compared with 18 photoemission values from three groups, mostly of simple oxides on GaN. A change of insulator within one group's values was 0.63 eV off, against 1.03 eV for predicting no change, but among the metal oxides alone it was hardly better than predicting no change. Barriers for electrons failed the same check (1.6 eV off, no better than no change), and oxynitrides, the interface's own dipole and the other properties are unchecked.", "properties": {"barrier for holes": {"bar": "missed, with an error in a change of 0.63 eV, where 0.5 was allowed and predicting no change gives 1.03", "least_change_taken_as_resolved": "0.65 eV"}}, "failed": {"barrier for electrons": "an error in a change of 1.63 eV, against a bar of 0.50 and 1.60 for predicting no change"}}, "known_limit": "Against 12 measured cases on GaN and SiC, ten of this method's conduction edges were within about 0.8 eV, as often high as low. MgO's was about 3 eV too low, and that of an oxide of Al and Ti 1.5 eV too high. So a change in the barrier for electrons between insulators was no better than predicting none.", "caveats": ["By our own rule, a cell is partly crystallised if its cations' strongest Bragg peak is over half a perfect crystal's. Glassy ones have 0.15 to 0.4 of it, and some lie between.", "The hybrid's gaps of these glasses can miss those of real films by about 2 eV either way. Silica's is 9.9 eV against a measured 8.9 (Afanas'ev and Stesmans, 2000), and MgO's barriers on GaN are 2.3 eV for holes and 0.1 for electrons, against a measured 1.2 and 2.8 (Supardan and colleagues, 2019)."], "quench_ps": 14.1, "partly_crystallised": false, "strongest_bragg_peak_of_the_cations": 0.369, "barriers_ev": {"electrons": 0.381, "holes": 1.929}, "r2scan_gap_at_one_k_point_ev": 2.543, "largest_force_left_ev_angstrom": 0.05, "structure_from_learned_potential": {"lattice_angstrom": [[9.228, 5.328, 0.0], [-9.228, 5.328, 0.0], [0.0, 0.0, 43.585]], "sites_fractional": [["Si", 0.9944, 0.4973, 0.6288], ["Si", 0.1629, 0.8353, 0.6302], ["Si", 0.9936, 0.9984, 0.6287], ["Si", 0.1638, 0.3355, 0.6282], ["Si", 0.3277, 0.6669, 0.6292], ["Si", 0.3291, 0.1654, 0.6294], ["Si", 0.4951, 0.5019, 0.6305], ["Si", 0.6612, 0.8312, 0.6294], ["Si", 0.4963, 0.0008, 0.6291], ["Si", 0.6611, 0.333, 0.6286], ["Si", 0.8285, 0.6647, 0.6296], ["Si", 0.8284, 0.1657, 0.6282], ["C", 0.1619, 0.6677, 0.6152], ["C", 0.3293, 0.9999, 0.6146], ["C", 0.1622, 0.166, 0.6151], ["C", 0.3305, 0.5012, 0.6146], ["C", 0.4962, 0.8331, 0.6151], ["C", 0.494, 0.334, 0.6154], ["C", 0.6628, 0.6655, 0.6152], ["C", 0.8282, 0.9977, 0.6144], ["C", 0.6625, 0.1668, 0.6143], ["C", 0.8291, 0.5001, 0.6143], ["C", 0.9954, 0.8323, 0.6153], ["C", 0.9969, 0.3322, 0.6142], ["Si", 0.1659, 0.6672, 0.5715], ["Si", 0.3326, 0.9999, 0.5713], ["Si", 0.1659, 0.1665, 0.5712], ["Si", 0.3331, 0.5003, 0.5712], ["Si", 0.4994, 0.8333, 0.5714], ["Si", 0.4988, 0.3336, 0.5715], ["Si", 0.666, 0.6662, 0.5714], ["Si", 0.8323, 0.9993, 0.5711], ["Si", 0.6658, 0.1667, 0.5711], ["Si", 0.8327, 0.5003, 0.5711], ["Si", 0.9992, 0.8329, 0.5714], ["Si", 0.9995, 0.3332, 0.5709], ["C", 0.1667, 0.5, 0.5567], ["C", 0.3333, 0.8333, 0.5567], ["C", 0.1667, 1.0, 0.5567], ["C", 0.3333, 0.3333, 0.5567], ["C", 0.5, 0.6667, 0.5567], ["C", 0.5, 0.1667, 0.5567], ["C", 0.6667, 0.5, 0.5567], ["C", 0.8333, 0.8333, 0.5567], ["C", 0.6667, 1.0, 0.5567], ["C", 0.8333, 0.3333, 0.5567], ["C", 0.0, 0.6667, 0.5567], ["C", 0.0, 0.1667, 0.5567], ["Si", 0.1667, 0.5, 0.5132], ["Si", 0.3333, 0.8333, 0.5132], ["Si", 0.1667, 1.0, 0.5132], ["Si", 0.3333, 0.3333, 0.5132], ["Si", 0.5, 0.6667, 0.5132], ["Si", 0.5, 0.1667, 0.5132], ["Si", 0.6667, 0.5, 0.5132], ["Si", 0.8333, 0.8333, 0.5132], ["Si", 0.6667, 1.0, 0.5132], ["Si", 0.8333, 0.3333, 0.5132], ["Si", 0.0, 0.6667, 0.5132], ["Si", 0.0, 0.1667, 0.5132], ["C", 0.1667, 0.6667, 0.4987], ["C", 0.3333, 0.0, 0.4987], ["C", 0.1667, 0.1667, 0.4987], ["C", 0.3333, 0.5, 0.4987], ["C", 0.5, 0.8333, 0.4987], ["C", 0.5, 0.3333, 0.4987], ["C", 0.6667, 0.6667, 0.4987], ["C", 0.8333, 0.0, 0.4987], ["C", 0.6667, 0.1667, 0.4987], ["C", 0.8333, 0.5, 0.4987], ["C", 0.0, 0.8333, 0.4987], ["C", 0.0, 0.3333, 0.4987], ["Si", 0.1667, 0.6667, 0.4554], ["Si", 0.3333, 0.0, 0.4554], ["Si", 0.1667, 0.1667, 0.4554], ["Si", 0.3333, 0.5, 0.4554], ["Si", 0.5, 0.8333, 0.4554], ["Si", 0.5, 0.3333, 0.4554], ["Si", 0.6667, 0.6667, 0.4554], ["Si", 0.8333, 0.0, 0.4554], ["Si", 0.6667, 0.1667, 0.4554], ["Si", 0.8333, 0.5, 0.4554], ["Si", 0.0, 0.8333, 0.4554], ["Si", 0.0, 0.3333, 0.4554], ["C", 1.0, 0.5, 0.4411], ["C", 0.1667, 0.8333, 0.4411], ["C", 0.0, 0.0, 0.4411], ["C", 0.1667, 0.3333, 0.4411], ["C", 0.3333, 0.6667, 0.4411], ["C", 0.3333, 0.1667, 0.4411], ["C", 0.5, 0.5, 0.4411], ["C", 0.6667, 0.8333, 0.4411], ["C", 0.5, 1.0, 0.4411], ["C", 0.6667, 0.3333, 0.4411], ["C", 0.8333, 0.6667, 0.4411], ["C", 0.8333, 0.1667, 0.4411], ["Si", 1.0, 0.5, 0.3977], ["Si", 0.1667, 0.8333, 0.3977], ["Si", 0.0, 0.0, 0.3977], ["Si", 0.1667, 0.3333, 0.3977], ["Si", 0.3333, 0.6667, 0.3977], ["Si", 0.3333, 0.1667, 0.3977], ["Si", 0.5, 0.5, 0.3977], ["Si", 0.6667, 0.8333, 0.3977], ["Si", 0.5, 1.0, 0.3977], ["Si", 0.6667, 0.3333, 0.3977], ["Si", 0.8333, 0.6667, 0.3977], ["Si", 0.8333, 0.1667, 0.3977], ["C", 0.1667, 0.6667, 0.3832], ["C", 0.3333, 0.0, 0.3832], ["C", 0.1667, 0.1667, 0.3832], ["C", 0.3333, 0.5, 0.3832], ["C", 0.5, 0.8333, 0.3832], ["C", 0.5, 0.3333, 0.3832], ["C", 0.6667, 0.6667, 0.3832], ["C", 0.8333, 0.0, 0.3832], ["C", 0.6667, 0.1667, 0.3832], ["C", 0.8333, 0.5, 0.3832], ["C", 0.0, 0.8333, 0.3832], ["C", 0.0, 0.3333, 0.3832], ["H", 0.1667, 0.6667, 0.3587], ["H", 0.3333, 0.0, 0.3587], ["H", 0.1667, 0.1667, 0.3587], ["H", 0.3333, 0.5, 0.3587], ["H", 0.5, 0.8333, 0.3587], ["H", 0.5, 0.3333, 0.3587], ["H", 0.6667, 0.6667, 0.3587], ["H", 0.8333, 0.0, 0.3587], ["H", 0.6667, 0.1667, 0.3587], ["H", 0.8333, 0.5, 0.3587], ["H", 0.0, 0.8333, 0.3587], ["H", 0.0, 0.3333, 0.3587], ["Si", 0.9994, 0.5029, 0.9997], ["Si", 0.1676, 0.8374, 0.0], ["Si", 0.002, 0.0039, 0.0015], ["Si", 0.1679, 0.3413, 0.0001], ["Si", 0.3369, 0.6761, 0.9989], ["Si", 0.3322, 0.1752, 0.9994], ["Si", 0.5011, 0.5066, 0.9999], ["Si", 0.6728, 0.8394, 0.0003], ["Si", 0.5057, 0.0057, 0.0011], ["Si", 0.6629, 0.3325, 0.9971], ["Si", 0.8335, 0.6708, 0.9984], ["Si", 0.8367, 0.1702, 0.0022], ["C", 0.1673, 0.6705, 0.014], ["C", 0.3352, 0.0056, 0.0132], ["C", 0.1668, 0.173, 0.0148], ["C", 0.3343, 0.507, 0.014], ["C", 0.5043, 0.8381, 0.0145], ["C", 0.5006, 0.3378, 0.0136], ["C", 0.6696, 0.6711, 0.0139], ["C", 0.8361, 0.0035, 0.0158], ["C", 0.6694, 0.1719, 0.0147], ["C", 0.8307, 0.5018, 0.0126], ["C", 0.0004, 0.8348, 0.0143], ["C", 0.0017, 0.3388, 0.0148], ["Si", 0.1667, 0.6672, 0.0575], ["Si", 0.3335, 0.001, 0.0574], ["Si", 0.1669, 0.1681, 0.0579], ["Si", 0.3334, 0.5013, 0.0575], ["Si", 0.5007, 0.8338, 0.0578], ["Si", 0.5003, 0.334, 0.0572], ["Si", 0.6674, 0.6673, 0.0575], ["Si", 0.8336, 0.0003, 0.0584], ["Si", 0.667, 0.1679, 0.0578], ["Si", 0.8323, 0.5001, 0.0568], ["Si", 0.9998, 0.8329, 0.0577], ["Si", 0.0006, 0.3345, 0.058], ["C", 0.1667, 0.5, 0.0721], ["C", 0.3333, 0.8333, 0.0721], ["C", 0.1667, 1.0, 0.0721], ["C", 0.3333, 0.3333, 0.0721], ["C", 0.5, 0.6667, 0.0721], ["C", 0.5, 0.1667, 0.0721], ["C", 0.6667, 0.5, 0.0721], ["C", 0.8333, 0.8333, 0.0721], ["C", 0.6667, 1.0, 0.0721], ["C", 0.8333, 0.3333, 0.0721], ["C", 0.0, 0.6667, 0.0721], ["C", 0.0, 0.1667, 0.0721], ["Si", 0.1667, 0.5, 0.1155], ["Si", 0.3333, 0.8333, 0.1155], ["Si", 0.1667, 1.0, 0.1155], ["Si", 0.3333, 0.3333, 0.1155], ["Si", 0.5, 0.6667, 0.1155], ["Si", 0.5, 0.1667, 0.1155], ["Si", 0.6667, 0.5, 0.1155], ["Si", 0.8333, 0.8333, 0.1155], ["Si", 0.6667, 1.0, 0.1155], ["Si", 0.8333, 0.3333, 0.1155], ["Si", 0.0, 0.6667, 0.1155], ["Si", 0.0, 0.1667, 0.1155], ["C", 0.1667, 0.6667, 0.13], ["C", 0.3333, 0.0, 0.13], ["C", 0.1667, 0.1667, 0.13], ["C", 0.3333, 0.5, 0.13], ["C", 0.5, 0.8333, 0.13], ["C", 0.5, 0.3333, 0.13], ["C", 0.6667, 0.6667, 0.13], ["C", 0.8333, 0.0, 0.13], ["C", 0.6667, 0.1667, 0.13], ["C", 0.8333, 0.5, 0.13], ["C", 0.0, 0.8333, 0.13], ["C", 0.0, 0.3333, 0.13], ["Si", 0.1667, 0.6667, 0.1733], ["Si", 0.3333, 0.0, 0.1733], ["Si", 0.1667, 0.1667, 0.1733], ["Si", 0.3333, 0.5, 0.1733], ["Si", 0.5, 0.8333, 0.1733], ["Si", 0.5, 0.3333, 0.1733], ["Si", 0.6667, 0.6667, 0.1733], ["Si", 0.8333, 0.0, 0.1733], ["Si", 0.6667, 0.1667, 0.1733], ["Si", 0.8333, 0.5, 0.1733], ["Si", 0.0, 0.8333, 0.1733], ["Si", 0.0, 0.3333, 0.1733], ["C", 1.0, 0.5, 0.1876], ["C", 0.1667, 0.8333, 0.1876], ["C", 0.0, 0.0, 0.1876], ["C", 0.1667, 0.3333, 0.1876], ["C", 0.3333, 0.6667, 0.1876], ["C", 0.3333, 0.1667, 0.1876], ["C", 0.5, 0.5, 0.1876], ["C", 0.6667, 0.8333, 0.1876], ["C", 0.5, 1.0, 0.1876], ["C", 0.6667, 0.3333, 0.1876], ["C", 0.8333, 0.6667, 0.1876], ["C", 0.8333, 0.1667, 0.1876], ["Si", 1.0, 0.5, 0.2311], ["Si", 0.1667, 0.8333, 0.2311], ["Si", 0.0, 0.0, 0.2311], ["Si", 0.1667, 0.3333, 0.2311], ["Si", 0.3333, 0.6667, 0.2311], ["Si", 0.3333, 0.1667, 0.2311], ["Si", 0.5, 0.5, 0.2311], ["Si", 0.6667, 0.8333, 0.2311], ["Si", 0.5, 1.0, 0.2311], ["Si", 0.6667, 0.3333, 0.2311], ["Si", 0.8333, 0.6667, 0.2311], ["Si", 0.8333, 0.1667, 0.2311], ["C", 0.1667, 0.6667, 0.2455], ["C", 0.3333, 0.0, 0.2455], ["C", 0.1667, 0.1667, 0.2455], ["C", 0.3333, 0.5, 0.2455], ["C", 0.5, 0.8333, 0.2455], ["C", 0.5, 0.3333, 0.2455], ["C", 0.6667, 0.6667, 0.2455], ["C", 0.8333, 0.0, 0.2455], ["C", 0.6667, 0.1667, 0.2455], ["C", 0.8333, 0.5, 0.2455], ["C", 0.0, 0.8333, 0.2455], ["C", 0.0, 0.3333, 0.2455], ["H", 0.1667, 0.6667, 0.2701], ["H", 0.3333, 0.0, 0.2701], ["H", 0.1667, 0.1667, 0.2701], ["H", 0.3333, 0.5, 0.2701], ["H", 0.5, 0.8333, 0.2701], ["H", 0.5, 0.3333, 0.2701], ["H", 0.6667, 0.6667, 0.2701], ["H", 0.8333, 0.0, 0.2701], ["H", 0.6667, 0.1667, 0.2701], ["H", 0.8333, 0.5, 0.2701], ["H", 0.0, 0.8333, 0.2701], ["H", 0.0, 0.3333, 0.2701], ["O", 0.3681, 0.5542, 0.8982], ["O", 0.8693, 0.7313, 0.8109], ["O", 0.8198, 0.1527, 0.6653], ["O", 0.861, 0.5494, 0.8975], ["O", 0.2397, 0.1549, 0.7819], ["O", 0.6309, 0.9896, 0.7261], ["O", 0.3175, 0.1847, 0.9622], ["O", 0.7996, 0.3059, 0.7243], ["O", 0.2999, 0.8236, 0.7247], ["O", 0.4857, 0.3483, 0.9096], ["O", 0.1961, 0.4513, 0.8383], ["Zr", 0.4029, 0.2891, 0.7566], ["O", 0.358, 0.438, 0.7804], ["O", 0.8842, 0.0304, 0.9162], ["O", 0.3173, 0.1566, 0.6675], ["Zr", 0.5669, 0.0536, 0.7625], ["Zr", 0.9979, 0.2547, 0.9288], ["O", 0.0486, 0.3066, 0.7893], ["Zr", 0.5641, 0.2919, 0.8296], ["O", 0.7722, 0.474, 0.8377], ["O", 0.8443, 0.1659, 0.9648], ["Zr", 0.2245, 0.5813, 0.8747], ["O", 0.2189, 0.8901, 0.7793], ["O", 0.058, 0.1047, 0.8282], ["Zr", 0.7776, 0.592, 0.7733], ["Zr", 0.0543, 0.9366, 0.7942], ["O", 0.0412, 0.4079, 0.898], ["Zr", 0.0307, 0.4693, 0.8123], ["O", 0.0384, 0.5775, 0.8523], ["Zr", 0.6852, 0.0083, 0.9316], ["Zr", 0.6315, 0.6495, 0.7029], ["O", 0.8142, 0.8398, 0.7137], ["Zr", 0.9869, 0.815, 0.7019], ["O", 0.8846, 0.2834, 0.8377], ["O", 0.6602, 0.3388, 0.6657], ["Zr", 0.3634, 0.4114, 0.9283], ["O", 0.0075, 0.0001, 0.9643], ["Zr", 0.9544, 0.2996, 0.7467], ["Zr", 0.9922, 0.6467, 0.9321], ["O", 0.3071, 0.3351, 0.72], ["Zr", 0.3172, 0.8671, 0.8172], ["O", 0.9805, 0.4804, 0.6656], ["O", 0.0071, 0.8422, 0.9111], ["Zr", 0.9133, 0.6902, 0.8533], ["O", 0.4946, 0.5189, 0.6685], ["O", 0.4586, 0.6372, 0.7249], ["Zr", 0.1586, 0.1705, 0.6942], ["Zr", 0.8211, 0.4539, 0.6949], ["O", 0.2162, 0.6534, 0.7944], ["O", 0.6449, 0.3119, 0.9601], ["Zr", 0.7789, 0.0066, 0.6975], ["O", 0.4827, 0.8622, 0.7848], ["O", 0.1259, 0.8586, 0.8355], ["O", 0.1796, 0.7031, 0.9078], ["O", 0.4858, 0.0007, 0.6665], ["O", 0.3432, 0.7045, 0.9619], ["O", 0.5185, 0.0075, 0.9631], ["Zr", 0.5933, 0.7803, 0.8602], ["O", 0.1728, 0.3406, 0.6667], ["O", 0.3974, 0.3081, 0.8391], ["O", 0.163, 0.0055, 0.7165], ["O", 0.6214, 0.8136, 0.908], ["O", 0.9909, 0.9993, 0.6673], ["Zr", 0.2803, 0.5195, 0.7001], ["O", 0.7789, 0.221, 0.9131], ["Zr", 0.2313, 0.3006, 0.8166], ["O", 0.8266, 0.6629, 0.6683], ["O", 0.7171, 0.964, 0.8418], ["O", 0.3272, 0.035, 0.917], ["O", 0.1671, 0.8386, 0.9614], ["Zr", 0.8408, 0.3651, 0.8749], ["O", 0.9005, 0.9808, 0.7808], ["O", 0.4569, 0.1393, 0.7367], ["O", 0.1615, 0.8511, 0.6681], ["Zr", 0.8023, 0.8098, 0.9227], ["Zr", 0.1533, 0.0445, 0.9302], ["O", 0.5193, 0.9853, 0.9065], ["O", 0.9379, 0.5087, 0.7749], ["O", 0.6156, 0.2479, 0.873], ["O", 0.1659, 0.3517, 0.9621], ["O", 0.168, 0.2255, 0.9123], ["Zr", 0.8689, 0.0956, 0.8119], ["O", 0.5927, 0.38, 0.7834], ["O", 0.8408, 0.6814, 0.9596], ["O", 0.5295, 0.6512, 0.824], ["Zr", 0.3495, 0.9908, 0.6988], ["O", 0.133, 0.4929, 0.7324], ["O", 0.7698, 0.1648, 0.7781], ["Zr", 0.1309, 0.7009, 0.753], ["O", 0.4971, 0.517, 0.963], ["O", 0.3166, 0.6565, 0.6666], ["Zr", 0.3436, 0.8549, 0.9322], ["O", 0.3789, 0.7734, 0.8539], ["O", 1.0, 0.6416, 0.7131], ["Zr", 0.5445, 0.2072, 0.9192], ["O", 0.6614, 0.8281, 0.6676], ["O", 0.972, 0.7742, 0.7554], ["O", 0.4793, 0.086, 0.8108], ["O", 0.6941, 0.8539, 0.9629], ["O", 0.6554, 0.6784, 0.7653], ["O", 0.7694, 0.7395, 0.8756], ["Zr", 0.4767, 0.6603, 0.7814], ["O", 0.7028, 0.5262, 0.7241], ["O", 0.9956, 0.5043, 0.962], ["O", 0.9794, 0.1604, 0.7191]]}, "structure_after_r2scan": {"lattice_angstrom": [[9.228, 5.328, 0.0], [-9.228, 5.328, 0.0], [0.0, 0.0, 43.585]], "sites_fractional": [["Si", 0.9956, 0.4945, 0.6283], ["Si", 0.164, 0.8326, 0.6299], ["Si", 0.9952, 0.997, 0.6287], ["Si", 0.1655, 0.333, 0.6282], ["Si", 0.3288, 0.6643, 0.629], ["Si", 0.3308, 0.1627, 0.6292], ["Si", 0.4962, 0.5, 0.6299], ["Si", 0.6633, 0.8295, 0.6292], ["Si", 0.4975, 0.9985, 0.6287], ["Si", 0.6626, 0.3312, 0.6284], ["Si", 0.8305, 0.6627, 0.6294], ["Si", 0.8294, 0.1633, 0.6281], ["C", 0.163, 0.6655, 0.6151], ["C", 0.3305, 0.9976, 0.6144], ["C", 0.164, 0.1643, 0.615], ["C", 0.3313, 0.4991, 0.6144], ["C", 0.4976, 0.831, 0.6151], ["C", 0.4954, 0.3323, 0.6153], ["C", 0.6645, 0.6638, 0.6151], ["C", 0.8296, 0.9962, 0.6143], ["C", 0.6638, 0.1652, 0.6142], ["C", 0.8304, 0.4982, 0.6141], ["C", 0.9968, 0.8309, 0.6153], ["C", 0.9983, 0.3297, 0.6141], ["Si", 0.1661, 0.6668, 0.5714], ["Si", 0.3327, 0.9994, 0.5712], ["Si", 0.1661, 0.1662, 0.5712], ["Si", 0.3331, 0.4998, 0.5711], ["Si", 0.4996, 0.8328, 0.5714], ["Si", 0.4989, 0.3332, 0.5715], ["Si", 0.6663, 0.6659, 0.5714], ["Si", 0.8326, 0.999, 0.571], ["Si", 0.6661, 0.1664, 0.5711], ["Si", 0.8328, 0.4999, 0.571], ["Si", 0.9993, 0.8326, 0.5714], ["Si", 0.9998, 0.3325, 0.5709], ["C", 0.1667, 0.5, 0.5567], ["C", 0.3333, 0.8333, 0.5567], ["C", 0.1667, 1.0, 0.5567], ["C", 0.3333, 0.3333, 0.5567], ["C", 0.5, 0.6667, 0.5567], ["C", 0.5, 0.1667, 0.5567], ["C", 0.6667, 0.5, 0.5567], ["C", 0.8333, 0.8333, 0.5567], ["C", 0.6667, 1.0, 0.5567], ["C", 0.8333, 0.3333, 0.5567], ["C", 0.0, 0.6667, 0.5567], ["C", 0.0, 0.1667, 0.5567], ["Si", 0.1667, 0.5, 0.5132], ["Si", 0.3333, 0.8333, 0.5132], ["Si", 0.1667, 1.0, 0.5132], ["Si", 0.3333, 0.3333, 0.5132], ["Si", 0.5, 0.6667, 0.5132], ["Si", 0.5, 0.1667, 0.5132], ["Si", 0.6667, 0.5, 0.5132], ["Si", 0.8333, 0.8333, 0.5132], ["Si", 0.6667, 1.0, 0.5132], ["Si", 0.8333, 0.3333, 0.5132], ["Si", 0.0, 0.6667, 0.5132], ["Si", 0.0, 0.1667, 0.5132], ["C", 0.1667, 0.6667, 0.4987], ["C", 0.3333, 0.0, 0.4987], ["C", 0.1667, 0.1667, 0.4987], ["C", 0.3333, 0.5, 0.4987], ["C", 0.5, 0.8333, 0.4987], ["C", 0.5, 0.3333, 0.4987], ["C", 0.6667, 0.6667, 0.4987], ["C", 0.8333, 0.0, 0.4987], ["C", 0.6667, 0.1667, 0.4987], ["C", 0.8333, 0.5, 0.4987], ["C", 0.0, 0.8333, 0.4987], ["C", 0.0, 0.3333, 0.4987], ["Si", 0.1667, 0.6667, 0.4554], ["Si", 0.3333, 0.0, 0.4554], ["Si", 0.1667, 0.1667, 0.4554], ["Si", 0.3333, 0.5, 0.4554], ["Si", 0.5, 0.8333, 0.4554], ["Si", 0.5, 0.3333, 0.4554], ["Si", 0.6667, 0.6667, 0.4554], ["Si", 0.8333, 0.0, 0.4554], ["Si", 0.6667, 0.1667, 0.4554], ["Si", 0.8333, 0.5, 0.4554], ["Si", 0.0, 0.8333, 0.4554], ["Si", 0.0, 0.3333, 0.4554], ["C", 1.0, 0.5, 0.4411], ["C", 0.1667, 0.8333, 0.4411], ["C", 0.0, 0.0, 0.4411], ["C", 0.1667, 0.3333, 0.4411], ["C", 0.3333, 0.6667, 0.4411], ["C", 0.3333, 0.1667, 0.4411], ["C", 0.5, 0.5, 0.4411], ["C", 0.6667, 0.8333, 0.4411], ["C", 0.5, 1.0, 0.4411], ["C", 0.6667, 0.3333, 0.4411], ["C", 0.8333, 0.6667, 0.4411], ["C", 0.8333, 0.1667, 0.4411], ["Si", 1.0, 0.5, 0.3977], ["Si", 0.1667, 0.8333, 0.3977], ["Si", 0.0, 0.0, 0.3977], ["Si", 0.1667, 0.3333, 0.3977], ["Si", 0.3333, 0.6667, 0.3977], ["Si", 0.3333, 0.1667, 0.3977], ["Si", 0.5, 0.5, 0.3977], ["Si", 0.6667, 0.8333, 0.3977], ["Si", 0.5, 1.0, 0.3977], ["Si", 0.6667, 0.3333, 0.3977], ["Si", 0.8333, 0.6667, 0.3977], ["Si", 0.8333, 0.1667, 0.3977], ["C", 0.1667, 0.6667, 0.3832], ["C", 0.3333, 0.0, 0.3832], ["C", 0.1667, 0.1667, 0.3832], ["C", 0.3333, 0.5, 0.3832], ["C", 0.5, 0.8333, 0.3832], ["C", 0.5, 0.3333, 0.3832], ["C", 0.6667, 0.6667, 0.3832], ["C", 0.8333, 0.0, 0.3832], ["C", 0.6667, 0.1667, 0.3832], ["C", 0.8333, 0.5, 0.3832], ["C", 0.0, 0.8333, 0.3832], ["C", 0.0, 0.3333, 0.3832], ["H", 0.1667, 0.6667, 0.3587], ["H", 0.3333, 0.0, 0.3587], ["H", 0.1667, 0.1667, 0.3587], ["H", 0.3333, 0.5, 0.3587], ["H", 0.5, 0.8333, 0.3587], ["H", 0.5, 0.3333, 0.3587], ["H", 0.6667, 0.6667, 0.3587], ["H", 0.8333, 0.0, 0.3587], ["H", 0.6667, 0.1667, 0.3587], ["H", 0.8333, 0.5, 0.3587], ["H", 0.0, 0.8333, 0.3587], ["H", 0.0, 0.3333, 0.3587], ["Si", 0.0006, 0.5, 0.0], ["Si", 0.1688, 0.8347, 0.9999], ["Si", 0.0033, 0.0017, 0.0013], ["Si", 0.169, 0.3381, 0.0001], ["Si", 0.3378, 0.673, 0.9991], ["Si", 0.3337, 0.1728, 0.9994], ["Si", 0.5026, 0.5038, 0.9999], ["Si", 0.6739, 0.8363, 0.0004], ["Si", 0.5073, 0.0035, 0.0006], ["Si", 0.6646, 0.3303, 0.9972], ["Si", 0.8349, 0.6678, 0.9985], ["Si", 0.8376, 0.1669, 0.0018], ["C", 0.1683, 0.6683, 0.014], ["C", 0.3366, 0.0035, 0.0129], ["C", 0.168, 0.1705, 0.0148], ["C", 0.3356, 0.5045, 0.0138], ["C", 0.5054, 0.836, 0.0143], ["C", 0.502, 0.3356, 0.0136], ["C", 0.6706, 0.6685, 0.0139], ["C", 0.8372, 0.001, 0.0156], ["C", 0.6706, 0.1695, 0.0144], ["C", 0.8321, 0.4996, 0.0126], ["C", 0.0017, 0.8329, 0.0141], ["C", 0.0025, 0.3359, 0.0146], ["Si", 0.1668, 0.6668, 0.0575], ["Si", 0.3338, 0.0006, 0.0572], ["Si", 0.1669, 0.1676, 0.0578], ["Si", 0.3335, 0.5008, 0.0574], ["Si", 0.5011, 0.8336, 0.0576], ["Si", 0.5005, 0.3336, 0.0572], ["Si", 0.6676, 0.6668, 0.0575], ["Si", 0.8338, 0.9999, 0.0583], ["Si", 0.6672, 0.1674, 0.0577], ["Si", 0.8323, 0.4996, 0.0569], ["Si", 0.9999, 0.8325, 0.0576], ["Si", 0.0005, 0.3338, 0.0579], ["C", 0.1667, 0.5, 0.0721], ["C", 0.3333, 0.8333, 0.0721], ["C", 0.1667, 1.0, 0.0721], ["C", 0.3333, 0.3333, 0.0721], ["C", 0.5, 0.6667, 0.0721], ["C", 0.5, 0.1667, 0.0721], ["C", 0.6667, 0.5, 0.0721], ["C", 0.8333, 0.8333, 0.0721], ["C", 0.6667, 1.0, 0.0721], ["C", 0.8333, 0.3333, 0.0721], ["C", 0.0, 0.6667, 0.0721], ["C", 0.0, 0.1667, 0.0721], ["Si", 0.1667, 0.5, 0.1155], ["Si", 0.3333, 0.8333, 0.1155], ["Si", 0.1667, 1.0, 0.1155], ["Si", 0.3333, 0.3333, 0.1155], ["Si", 0.5, 0.6667, 0.1155], ["Si", 0.5, 0.1667, 0.1155], ["Si", 0.6667, 0.5, 0.1155], ["Si", 0.8333, 0.8333, 0.1155], ["Si", 0.6667, 1.0, 0.1155], ["Si", 0.8333, 0.3333, 0.1155], ["Si", 0.0, 0.6667, 0.1155], ["Si", 0.0, 0.1667, 0.1155], ["C", 0.1667, 0.6667, 0.13], ["C", 0.3333, 0.0, 0.13], ["C", 0.1667, 0.1667, 0.13], ["C", 0.3333, 0.5, 0.13], ["C", 0.5, 0.8333, 0.13], ["C", 0.5, 0.3333, 0.13], ["C", 0.6667, 0.6667, 0.13], ["C", 0.8333, 0.0, 0.13], ["C", 0.6667, 0.1667, 0.13], ["C", 0.8333, 0.5, 0.13], ["C", 0.0, 0.8333, 0.13], ["C", 0.0, 0.3333, 0.13], ["Si", 0.1667, 0.6667, 0.1733], ["Si", 0.3333, 0.0, 0.1733], ["Si", 0.1667, 0.1667, 0.1733], ["Si", 0.3333, 0.5, 0.1733], ["Si", 0.5, 0.8333, 0.1733], ["Si", 0.5, 0.3333, 0.1733], ["Si", 0.6667, 0.6667, 0.1733], ["Si", 0.8333, 0.0, 0.1733], ["Si", 0.6667, 0.1667, 0.1733], ["Si", 0.8333, 0.5, 0.1733], ["Si", 0.0, 0.8333, 0.1733], ["Si", 0.0, 0.3333, 0.1733], ["C", 1.0, 0.5, 0.1876], ["C", 0.1667, 0.8333, 0.1876], ["C", 0.0, 0.0, 0.1876], ["C", 0.1667, 0.3333, 0.1876], ["C", 0.3333, 0.6667, 0.1876], ["C", 0.3333, 0.1667, 0.1876], ["C", 0.5, 0.5, 0.1876], ["C", 0.6667, 0.8333, 0.1876], ["C", 0.5, 1.0, 0.1876], ["C", 0.6667, 0.3333, 0.1876], ["C", 0.8333, 0.6667, 0.1876], ["C", 0.8333, 0.1667, 0.1876], ["Si", 1.0, 0.5, 0.2311], ["Si", 0.1667, 0.8333, 0.2311], ["Si", 0.0, 0.0, 0.2311], ["Si", 0.1667, 0.3333, 0.2311], ["Si", 0.3333, 0.6667, 0.2311], ["Si", 0.3333, 0.1667, 0.2311], ["Si", 0.5, 0.5, 0.2311], ["Si", 0.6667, 0.8333, 0.2311], ["Si", 0.5, 1.0, 0.2311], ["Si", 0.6667, 0.3333, 0.2311], ["Si", 0.8333, 0.6667, 0.2311], ["Si", 0.8333, 0.1667, 0.2311], ["C", 0.1667, 0.6667, 0.2455], ["C", 0.3333, 0.0, 0.2455], ["C", 0.1667, 0.1667, 0.2455], ["C", 0.3333, 0.5, 0.2455], ["C", 0.5, 0.8333, 0.2455], ["C", 0.5, 0.3333, 0.2455], ["C", 0.6667, 0.6667, 0.2455], ["C", 0.8333, 0.0, 0.2455], ["C", 0.6667, 0.1667, 0.2455], ["C", 0.8333, 0.5, 0.2455], ["C", 0.0, 0.8333, 0.2455], ["C", 0.0, 0.3333, 0.2455], ["H", 0.1667, 0.6667, 0.2701], ["H", 0.3333, 0.0, 0.2701], ["H", 0.1667, 0.1667, 0.2701], ["H", 0.3333, 0.5, 0.2701], ["H", 0.5, 0.8333, 0.2701], ["H", 0.5, 0.3333, 0.2701], ["H", 0.6667, 0.6667, 0.2701], ["H", 0.8333, 0.0, 0.2701], ["H", 0.6667, 0.1667, 0.2701], ["H", 0.8333, 0.5, 0.2701], ["H", 0.0, 0.8333, 0.2701], ["H", 0.0, 0.3333, 0.2701], ["O", 0.3711, 0.5383, 0.8988], ["O", 0.8797, 0.7166, 0.8105], ["O", 0.821, 0.1484, 0.6653], ["O", 0.8685, 0.5384, 0.897], ["O", 0.2482, 0.1411, 0.7817], ["O", 0.6334, 0.978, 0.725], ["O", 0.3206, 0.1817, 0.962], ["O", 0.8066, 0.2935, 0.7236], ["O", 0.3003, 0.8109, 0.723], ["O", 0.4917, 0.3391, 0.9095], ["O", 0.204, 0.437, 0.8388], ["Zr", 0.4108, 0.2775, 0.7562], ["O", 0.3664, 0.4238, 0.7803], ["O", 0.8838, 0.0195, 0.9157], ["O", 0.3199, 0.1503, 0.6672], ["Zr", 0.5762, 0.042, 0.7622], ["Zr", 0.0009, 0.241, 0.9292], ["O", 0.0588, 0.2931, 0.7893], ["Zr", 0.5744, 0.277, 0.8293], ["O", 0.7806, 0.4615, 0.8373], ["O", 0.8456, 0.1585, 0.9645], ["Zr", 0.2304, 0.5682, 0.8755], ["O", 0.2286, 0.8743, 0.7789], ["O", 0.0681, 0.0922, 0.8285], ["Zr", 0.7855, 0.5798, 0.7731], ["Zr", 0.0665, 0.924, 0.7942], ["O", 0.0449, 0.3921, 0.8977], ["Zr", 0.0426, 0.4559, 0.8126], ["O", 0.0452, 0.5626, 0.8521], ["Zr", 0.6861, 0.9969, 0.9314], ["Zr", 0.641, 0.6435, 0.7018], ["O", 0.821, 0.8328, 0.7136], ["Zr", 0.9932, 0.8056, 0.7024], ["O", 0.8899, 0.2699, 0.8372], ["O", 0.662, 0.3363, 0.6656], ["Zr", 0.3667, 0.3961, 0.9294], ["O", 0.0109, 0.9989, 0.9639], ["Zr", 0.9631, 0.2952, 0.7471], ["Zr", 0.9952, 0.6384, 0.9322], ["O", 0.3174, 0.3263, 0.7197], ["Zr", 0.3275, 0.8526, 0.8169], ["O", 0.9812, 0.4749, 0.6649], ["O", 0.0097, 0.8328, 0.911], ["Zr", 0.9214, 0.6773, 0.8532], ["O", 0.4947, 0.516, 0.6681], ["O", 0.4697, 0.6301, 0.7246], ["Zr", 0.1638, 0.1645, 0.6943], ["Zr", 0.8242, 0.4422, 0.6947], ["O", 0.2278, 0.6383, 0.7937], ["O", 0.6495, 0.3098, 0.9601], ["Zr", 0.7875, 0.0027, 0.6971], ["O", 0.4905, 0.8489, 0.7837], ["O", 0.1356, 0.8449, 0.8352], ["O", 0.1829, 0.6925, 0.9078], ["O", 0.4886, 0.9967, 0.666], ["O", 0.3443, 0.6992, 0.9621], ["O", 0.5211, 0.0041, 0.9624], ["Zr", 0.6014, 0.7655, 0.8598], ["O", 0.1778, 0.3357, 0.6667], ["O", 0.4071, 0.2928, 0.8383], ["O", 0.1676, 0.9981, 0.7162], ["O", 0.626, 0.8017, 0.9076], ["O", 0.993, 0.9984, 0.6672], ["Zr", 0.2928, 0.5162, 0.6991], ["O", 0.7811, 0.2097, 0.9129], ["Zr", 0.2411, 0.2879, 0.8167], ["O", 0.83, 0.6587, 0.6682], ["O", 0.7239, 0.947, 0.8403], ["O", 0.3345, 0.03, 0.9172], ["O", 0.1689, 0.8347, 0.961], ["Zr", 0.8479, 0.3533, 0.8747], ["O", 0.9127, 0.9675, 0.7809], ["O", 0.4631, 0.1264, 0.7364], ["O", 0.1626, 0.8451, 0.6678], ["Zr", 0.8046, 0.7996, 0.9228], ["Zr", 0.1574, 0.0323, 0.9306], ["O", 0.521, 0.9711, 0.906], ["O", 0.9489, 0.4902, 0.7742], ["O", 0.6223, 0.2374, 0.8729], ["O", 0.1677, 0.3447, 0.9619], ["O", 0.1704, 0.2114, 0.9126], ["Zr", 0.8802, 0.0828, 0.8117], ["O", 0.6034, 0.366, 0.7826], ["O", 0.8436, 0.6751, 0.9596], ["O", 0.5319, 0.6357, 0.8238], ["Zr", 0.3541, 0.9838, 0.6985], ["O", 0.1446, 0.4852, 0.7318], ["O", 0.7803, 0.1499, 0.7774], ["Zr", 0.1389, 0.6854, 0.7522], ["O", 0.5007, 0.5112, 0.9628], ["O", 0.3193, 0.6526, 0.6664], ["Zr", 0.3463, 0.847, 0.9323], ["O", 0.3851, 0.757, 0.8537], ["O", 0.0032, 0.6294, 0.7127], ["Zr", 0.5524, 0.1997, 0.9196], ["O", 0.6677, 0.8251, 0.6673], ["O", 0.9814, 0.7614, 0.7552], ["O", 0.4892, 0.0712, 0.8104], ["O", 0.6947, 0.8466, 0.9628], ["O", 0.6625, 0.6642, 0.7665], ["O", 0.7757, 0.7273, 0.8751], ["Zr", 0.4816, 0.6464, 0.7813], ["O", 0.71, 0.5194, 0.7235], ["O", 0.9984, 0.5001, 0.9623], ["O", 0.9863, 0.1553, 0.719]]}, "definitions": "The barrier for holes is the channel's valence edge less the insulator's, and that for electrons is the insulator's conduction edge less the channel's. By our own rule, the glass's valence edge passes over one filled level for every 20 anions, which in oxides usually puts it 0.2 to 0.7 eV under the highest, and with nitrogen can put it further. Its conduction edge passes over up to as many empty levels that are spread over fewer than ten atoms.", "run_times": ["r²SCAN and HSE06 on the channel's crystal (8 atoms): 8 s on 16 vCPUs (Intel Xeon).", "melt, quench and vibrations of the glass with PET-MAD, 6 runs (99 atoms): 888 to 1,535 s each on 4 vCPUs (AMD EPYC, Intel Xeon).", "r²SCAN relaxation of the glass in the DFT code, 6 runs (99 atoms): 70 to 394 s each on 16 vCPUs (AMD EPYC, Intel Xeon).", "levels of the glass in the DFT code, once with HSE06 and twice with dielectric-dependent PBE0, 6 runs (99 atoms): 195 to 486 s each on 16 vCPUs (AMD EPYC, Intel Xeon).", "melt and quench of the insulator on the channel with PET-MAD, 10 runs (273 atoms): 609 to 1,631 s each on 16 vCPUs (AMD EPYC, Intel Xeon).", "r²SCAN relaxation of the stack in the DFT code, 10 runs (369 atoms): 152 to 483 s each on 16 vCPUs (AMD EPYC, Intel Xeon)."]}